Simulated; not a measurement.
{"formula": "LaPt2Ge2", "space_group": "P2_1/c", "property": "surface energy and work function", "of": {"face": "(1 0 -1)", "terminations": ["Pt, with La (out of LaGe) at 0.17 Å and Ge at 0.86 Å beneath it as cut", "Ge (out of LaGe), with 2 Pt at 0.83 Å, Pt at 1.55 Å, LaGe at 1.69 Å, Ge at 2.42 Å, Ge at 2.56 Å, LaGe at 3.29 Å, Pt at 3.43 Å, 2 Pt at 4.16 Å, Pt at 4.88 Å, LaGe at 5.02 Å and Ge at 5.74 Å beneath it as cut"]}, "method": {"name": "r²SCAN on a slab", "program": "dft", "known_error": "In our r²SCAN tests, work functions were 0.2 eV too low on average and up to 0.7 (37 faces of 16 crystals), and five elements' mean surface energies within 21% of measurement; compounds' are untested."}, "notes": ["The surface stress is rough: in our test on one face of a metal, it went from 0.8 to 1.9 N/m with the mesh and the thickness.", "The cut isn't flat, but goes round some atoms.", "The cut breaks 17.0 La–Pt (3.19 to 3.56 Å), 13.6 La–Ge (3.20 to 3.54 Å), 8.5 Pt–Ge (2.53 Å) and 3.4 Pt–Pt (2.96 Å) bonds per nm², for the two new faces together.", "The slab's two sides differ, so its energy and stress are their means, and any pair of numbers is in the order of the terminations.", "The slab is bare and stoichiometric. A learned potential (PET-OMat) chose its cut and starting positions, from which r²SCAN relaxed it, with its middle held. A reconstruction may have been missed, and no other thickness was tried.", "The values leave out spin–orbit coupling."], "structure": {"cell": {"a": 9.844, "b": 4.462, "c": 8.889, "beta": 90.95}, "sites": [["La", "4e", 0.2437, 0.2445, 0.1281], ["Pt", "4e", 0.1223, 0.7432, 0.3773], ["Pt", "4e", 0.4998, 0.6828, 0.1406], ["Ge", "4e", 0.0001, 0.7418, 0.1254], ["Ge", "4e", 0.3788, 0.6983, 0.3897]], "relaxed_in": "r²SCAN", "starting_structure": "a calculated one from the Materials Project", "slab": {"atoms": 40, "thickness_A": 13.3, "surface_cell": {"a": 4.46, "b": 13.15, "gamma": 90.0}}}, "values": {"mean_surface_energy_J_per_m2": 1.25, "work_function_eV": [3.12, 4.38], "mean_tensile_surface_stress_averaged_over_directions_N_per_m": 0.7, "outer_atoms_move_out_from_slab_middle_A": [{"Pt": -0.6}, {"Ge": -0.05}]}, "ground_state": {"method": "r²SCAN", "program": "dft", "energy_above_hull_meV_per_atom": 0, "magnetic_order": "none"}, "notes_on_the_results": {"notes": ["Another cut of this face gives 1.24 J/m²."]}, "run_times": {"this_property": ["The learned potential PET-OMat, first guess at the structure, which DFT may not use (20 atoms): 13 s on 4 vCPUs (AMD EPYC).", "The learned potential PET-OMat, screening and relaxations of candidate slabs, 3 runs (at most 112 atoms): from 59 s (1 face) to 4.8 min (15 faces) on 16 vCPUs, summing to 6.8 min.", "r²SCAN relaxation in a fixed cell, 5 runs (40 atoms, cell with vacuum): from 86 s (36 k-points, 6 steps) to 2.2 min (36 k-points, 7 steps) on 16 vCPUs (AMD EPYC), summing to 8.6 min.", "r²SCAN single point, 8 runs: from 57 s (20 atoms, 650 k-points) to 2.6 min (40 atoms, 65 k-points, cell with vacuum) on 16 vCPUs, summing to 14 min.", "Together these used 7.8 vCPU-hours.", "These runs were for 5 cuts of its faces together."]}}